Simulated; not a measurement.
{"formula": "Nb3Ru2Au", "space_group": "P4/mmm", "property": "relaxed structure and formation energy", "method": {"name": "r²SCAN", "program": "our DFT code", "known_error": "On alloys and other crystals with few anions or none in our tests, it missed measured formation enthalpies by 0.05 eV per atom and volumes by 1.5% on average. Its competing phases and elements may have used any of our builds. Put on one zero, their energies agreed within 0.13 meV per atom in nine of ten, but about one magnetic run in fifty ended in another state."}, "notes": ["A learned potential took the relaxation's first steps, and DFT finished it. No distortion of lower symmetry was looked for, except any that an order of spins or orbitals brings, so the crystal may be unstable against one.", "The values with spin–orbit coupling rest on a further run, with no atom moved. All the others leave it out. In our tests on six compounds, our DFT code and VASP differed by 0.01 eV per atom on average in the coupling's effect on the formation energy.", "The hull is built from a list of measured and predicted phases of these elements, in the same method. Most of those were relaxed by a learned potential and then loosely by DFT, which in a few left the potential's cell as it was.", "In our tests the cohesive energies of 22 transition metals missed by 0.4 eV per atom on average, and a compound carries its elements' errors in proportion.", "The states at the Fermi level are averaged over about 0.1 eV.", "A label such as Nb1 counts that element's sites, in the structure's order.", "The formation energy is relative to bcc Nb, hcp Ru and fcc Au.", "Our list of phases has no other structure of this formula, so none was compared."], "structure": {"cell": {"a": 3.009, "c": 10.927}, "sites": [["Nb", "1a", 0, 0, 0], ["Nb", "2g", 0, 0, 0.3135], ["Ru", "2h", 0.5, 0.5, 0.1443], ["Au", "1d", 0.5, 0.5, 0.5]], "relaxed_in": "r²SCAN", "before_relaxation": {"source": "a calculated one from the Alexandria database", "space_group": "P4/mmm", "cell": {"a": 3.019, "c": 11.08}, "sites": [["Nb", "1a", 0, 0, 0], ["Nb", "2g", 0, 0, 0.3129], ["Ru", "2h", 0.5, 0.5, 0.1463], ["Au", "1d", 0.5, 0.5, 0.5]]}}, "values": {"formation_energy_eV_per_atom": -0.204, "energy_above_hull_meV_per_atom": 63, "cohesive_energy_eV_per_atom": 6.09, "band_gap_eV": 0.0, "states_at_fermi_level_per_eV_per_atom": 0.77, "unenhanced_sommerfeld_coefficient_mJ_per_K2_per_mol_of_atoms": 1.81, "density_g_per_cm3": 11.37, "volume_Å3_per_atom": 16.49, "magnetic_order": "none", "formation_energy_with_spin_orbit_eV_per_atom": -0.217, "band_gap_with_spin_orbit_eV": 0.0, "states_at_fermi_level_with_spin_orbit_per_eV_per_atom": 0.75, "dimensions_of_bonding": 3, "is_polar": false, "nearest_neighbours_Å": {"Nb–Ru": 2.65, "Nb–Au": 2.95}, "neighbours": {"Nb1": "8 Ru at 2.65 Å and 6 Nb (4 at 3.01 and 2 at 3.43 Å)", "Nb2": "4 Ru at 2.82 Å, 4 Au at 2.95 Å and 5 Nb (4 at 3.01 and 1 at 3.43 Å)", "Ru": "8 Nb (4 at 2.65 and 4 at 2.82 Å) and 5 Ru (4 at 3.01 and 1 at 3.15 Å)", "Au": "8 Nb at 2.95 Å and 4 Au at 3.01 Å [cuboctahedron]"}, "shortest_distances_of_other_pairs_Å": {"Ru–Au": 3.89}, "lowest_mixture_of_other_formulas": [{"formula": "NbRu", "space_group": "Immm", "share_of_atoms": 0.667, "formation_energy_eV_per_atom": -0.309, "structure_is_by_analogy": true}, {"formula": "Nb3Au2", "space_group": "I4/mmm", "share_of_atoms": 0.208, "formation_energy_eV_per_atom": -0.193, "structure_is_from": "the Materials Project"}, {"formula": "NbAu2", "space_group": "P6/mmm", "share_of_atoms": 0.125, "formation_energy_eV_per_atom": -0.168, "structure_is_from": "the Materials Project"}], "energy_above_that_mixture_meV_per_atom": 63}, "notes_on_the_results": {"notes": ["No lower state came from starting with parallel or opposed spins."]}, "run_times": {"relaxation_and_ground_state": ["The learned potential PET-MAD, first guess at the structure, which DFT may not use (6 atoms): 14 s on 4 vCPUs (AMD EPYC).", "Our DFT code, r²SCAN single point, 12 runs: from 8 s (6 atoms, 324 k-points, light settings) to 30 s (12 atoms, 200 k-points, spin-polarised, light settings) on 4 vCPUs (AMD EPYC), summing to 3.3 min.", "Our DFT code, r²SCAN relaxation (6 atoms, 392 k-points, 7 steps): 30 s on 4 vCPUs (AMD EPYC).", "Our DFT code, r²SCAN relaxation (6 atoms, 864 k-points, 5 steps): 11 s on 16 vCPUs (AMD EPYC).", "Our DFT code, r²SCAN single point with band energies (6 atoms, 486 k-points, bands at 207 k-points): 17 s on 4 vCPUs (AMD EPYC).", "Our DFT code, r²SCAN single point with density of states (6 atoms, 200 k-points, 1,600-point k-mesh for the density of states): 19 s on 4 vCPUs (AMD EPYC).", "Our DFT code, r²SCAN+SOC single point with density of states (6 atoms, 200 k-points, 1,600-point k-mesh for the density of states): 12 s on 16 vCPUs (AMD EPYC).", "Together these used 25 vCPU-minutes."]}}